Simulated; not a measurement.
{"formula": "Ca2Co2CP2", "space_group": "C2/m", "property": "relaxed structure and formation energy", "method": {"name": "r²SCAN", "program": "dft", "known_error": "On magnetic metals in our tests, it missed measured formation enthalpies by 0.08 eV per atom and volumes by 2% on average. Its competing phases and elements may have used any of our builds. Put on one zero, their energies agreed within 0.13 meV per atom in nine of ten, but about one magnetic run in fifty ended in another state."}, "notes": ["A learned potential took the relaxation's first steps, and DFT finished it. No distortion of lower symmetry was looked for, except any that an order of spins or orbitals brings, so the crystal may be unstable against one.", "The hull is built from a list of measured and predicted phases of these elements, in the same method. Most of those were relaxed by a learned potential and then loosely by DFT, which in a few left the potential's cell as it was.", "In our tests the cohesive energies of 22 transition metals missed by 0.4 eV per atom on average, and a compound carries its elements' errors in proportion.", "The states at the Fermi level are averaged over about 0.1 eV.", "Our list of phases has no other structure of this formula, so none was compared.", "r²SCAN puts the magnetic metals Cr, Fe and Co too low in energy beside many of their compounds, so one that has been made can seem unstable, most of all where that element is among its competing phases. In our tests, the formation energies of CoSb, Co₂P, Zr₂Co, HfCo₂, FeGe, FeSi and Cr₃Si lay about 0.1 to 0.2 eV per atom above measured ones, but those of Pt's alloys with Cr or Fe (CrPt₃, FePt, FePt₃ and Fe₃Pt) lay about as far below."], "caution": "Some of these results are doubtful; see the notes after them.", "structure": {"cell": {"a": 10.578, "b": 3.764, "c": 6.678, "beta": 125.23}, "sites": [["Ca", "4i", 0.4396, 0, 0.6875], ["Co", "4i", 0.1857, 0, 0.0699], ["C", "2a", 0, 0, 0], ["P", "4i", 0.187, 0, 0.7381]], "relaxed_in": "r²SCAN", "before_relaxation": {"source": "a calculated one from the Alexandria database", "space_group": "C2/m", "cell": {"a": 10.618, "b": 3.797, "c": 6.711, "beta": 125.88}, "sites": [["Ca", "4i", 0.4382, 0, 0.688], ["Co", "4i", 0.1873, 0, 0.0703], ["C", "2a", 0, 0, 0], ["P", "4i", 0.1837, 0, 0.7331]]}}, "values": {"formation_energy_eV_per_atom": -0.675, "energy_above_hull_meV_per_atom": 112, "cohesive_energy_eV_per_atom": 4.68, "band_gap_eV": 0.0, "states_at_fermi_level_per_eV_per_atom": 0.38, "unenhanced_sommerfeld_coefficient_mJ_per_K2_per_mol_of_atoms": 0.89, "density_g_per_cm3": 4.16, "volume_Å3_per_atom": 15.52, "magnetic_order": "antiferromagnetic", "kind_of_order_is_decided_in_this_method": true, "net_moment_μB_per_formula_unit": 0.0, "dimensions_of_bonding": 3, "is_polar": false, "nearest_neighbours_Å": {"Co–C": 1.74, "Co–P": 2.22, "Ca–C": 2.6}, "neighbours": {"Ca": "2 C at 2.60 Å (93° apart), 5 P (1 at 2.88, 2 at 3.00 and 2 at 3.08 Å) and 2 Co at 3.03 Å [1 more P at 3.58 Å]", "Co": "1 C at 1.74 Å, 3 P (1 at 2.22 and 2 at 2.24 Å) and 2 Co at 2.78 Å [CoCP₃ tetrahedron, angles 103 to 115°]", "C": "2 Co at 1.74 Å (180° apart) and 4 Ca at 2.60 Å", "P": "3 Co (1 at 2.22 and 2 at 2.24 Å) and 5 Ca (1 at 2.88, 2 at 3.00 and 2 at 3.08 Å)"}, "shortest_distances_of_other_pairs_Å": {"Ca–Ca": 3.41}, "lowest_mixture_of_other_formulas": [{"formula": "CaCo2P2", "space_group": "I4/mmm", "share_of_atoms": 0.387, "formation_energy_eV_per_atom": -0.858, "structure_is_from": "the Materials Project"}, {"formula": "Ca3P2", "space_group": "C2/m", "share_of_atoms": 0.268, "formation_energy_eV_per_atom": -1.334, "structure_is_from": "OQMD"}, {"formula": "Ca2C6P", "space_group": "P-3m1", "share_of_atoms": 0.214, "formation_energy_eV_per_atom": -0.457, "structure_is_from": "our own calculations"}, {"formula": "Co", "share_of_atoms": 0.131}], "energy_above_that_mixture_meV_per_atom": 112}, "notes_on_the_results": {"notes": ["Through its 2 C and 5 P, Ca shares faces with 3 Ca, edges with 5 Ca and 6 Co, and corners with 6 Ca and 7 Co. Through its 1 C and 3 P, Co shares edges with 6 Ca and 2 Co, and corners with 7 Ca and 3 Co (Co–C/P–Co 115 to 180°).", "The formation energy is relative to fcc Ca, ferromagnetic fcc Co (lower in r²SCAN than its usual form), graphite and black P (measured enthalpies usually start from red P or else from white P, which lies higher).", "DFT often gives a metal weak moments that the real one lacks, so this one's may not be real."]}, "run_times": {"relaxation_and_ground_state": ["The learned potential PET-OMat, first guess at the structure, which DFT may not use (7 atoms): 14 s on 4 vCPUs (AMD EPYC).", "r²SCAN single point, 6 runs (7 atoms): from 8 s (288 k-points, light settings) to 16 s (320 k-points, spin-polarised, light settings) on 4 vCPUs, summing to 82 s.", "r²SCAN single point, 13 runs (spin-polarised): from 5 s (14 atoms, 150 k-points, light settings) to 38 s (7 atoms, 1,152 k-points) on 16 vCPUs, summing to 3.1 min.", "r²SCAN relaxation, 2 runs (spin-polarised): 13 s (7 atoms, 360 k-points, 7 steps) and 18 s (14 atoms, 180 k-points, 4 steps) on 16 vCPUs (AMD EPYC).", "r²SCAN single point (7 atoms, 288 k-points, spin-polarised, light settings): 1.7 min on 4 vCPUs (AMD EPYC).", "r²SCAN single point with band energies (14 atoms, 576 k-points, bands at 264 k-points, spin-polarised): 35 s on 16 vCPUs (AMD EPYC).", "Together these used 80 vCPU-minutes."]}}